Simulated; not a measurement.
{"formula": "LiYI3", "space_group": "P2_1/m", "property": "effective masses", "method": {"name": "r²SCAN+rVV10 without spin–orbit coupling or phonons, as the bare bands' conductivity masses, averaged over each edge's carriers at 300 K", "program": "The DFT code and BoltzTraP2 26.3.1", "known_error": "We have no test on magnets or on bands as narrow as its holes', whose masses depend strongly on the functional, and whose real carriers often hop as small polarons."}, "notes": ["A carrier's mass is the harmonic mean over directions.", "The distance to the next band is the least at one k-point, among the states within 0.1 eV of the edge.", "The moments are held in their order, which a real crystal may have lost at 300 K. Another order, even of nearly the same energy, can halve or double a heavy mass.", "Values are capped at 50 mₑ. A heavier mass is only rough, and the interpolation's noise can make it far too light.", "The remaining notes are on the crystal's structure and ground state.", "Without a U, the gap in r²SCAN+rVV10 of a compound with moments on an open d shell can be several times too narrow.", "r²SCAN+rVV10 can choose the wrong magnetic order, or give one to a crystal that really has none."], "structure": {"cell": {"a": 7.981, "b": 4.19, "c": 10.28, "beta": 92.85}, "sites": [["Li", "2e", 0.1124, 0.25, 0.3887], ["Y", "2e", 0.4293, 0.25, 0.8653], ["I", "2e", 0.1014, 0.25, 0.6639], ["I", "2e", 0.4453, 0.25, 0.3305], ["I", "2e", 0.7862, 0.25, -0.0068]], "relaxed_in": "r²SCAN+rVV10", "starting_structure": "a calculated one from the Alexandria database"}, "values": {"electron_mass_mₑ": 1.3, "electron_masses_by_direction_mₑ": {"along b": 0.47, "along [10−1]": 4.6, "at 15° from [101]": "over 50"}, "electron_density_of_states_mass_mₑ": 2.4, "effective_density_of_conduction_states_at_300_K_per_cm3": 9.1e+19, "distance_to_the_next_conduction_band_of_its_spin_eV": 0.05, "hole_mass_mₑ": 5.1, "hole_masses_by_direction_mₑ": {"along b": 2.4, "at 6° from [10−1]": 6.2, "at 8° from [101]": "over 50"}, "hole_density_of_states_mass_mₑ": 4.6, "effective_density_of_valence_states_at_300_K_per_cm3": 2.5e+20, "distance_to_the_next_valence_band_of_its_spin_eV": 0.0}, "ground_state": {"method": "r²SCAN+rVV10", "program": "dft", "energy_above_hull_meV_per_atom": 50, "magnetic_order": "antiferromagnetic"}, "notes_on_the_results": {"notes": ["Electrons: 0.47 mₑ along b, 4.64 along [10−1] and 210 at 15° from [101], with a harmonic mean of 1.27. Their density-of-states mass, with all bands and valleys, is 2.36 mₑ. At the edge's own wavevector, the next band of its spin lies 0.21 eV higher. Among the states within 0.1 eV of the edge, that vertical distance falls to about 0.05 eV.", "Holes: 2.41 mₑ along b, 6.23 at 6° from [10−1] and 55 at 8° from [101], with a harmonic mean of 5.05. Their density-of-states mass, with all bands and valleys, is 4.59 mₑ. At the edge's own wavevector, the next band of its spin lies 0.26 eV lower. Among the states within 0.1 eV of the edge, that vertical distance falls to zero.", "The magnetic cell is twice as large as the crystal's primitive cell. That folds the bands, so the next band can be the same one, brought from another wavevector.", "The interpolation failed our checks on a uniform k-mesh of 90 points, so these masses are from one of 210, with any finer points near the band edges."]}, "run_times": {"this_property": ["r²SCAN+rVV10 single point with band energies, 13 runs (20 atoms, 60 k-points, spin-polarised): from 37 s (bands at 64 k-points) to 4.2 min (bands at 377 k-points) on 16 vCPUs, summing to 38 min.", "BoltzTraP2, band interpolation and Boltzmann transport (20 atoms, 10 bands, 416 irreducible k-points): 4 s on 4 vCPUs (Intel Xeon).", "BoltzTraP2, band interpolation and Boltzmann transport (20 atoms, 10 bands, 1,860 irreducible k-points): 59 s on 32 vCPUs (Intel Xeon).", "Together these used 11 vCPU-hours."]}}